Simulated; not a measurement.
{"formula": "Cu2ZnAlS4", "space_group": "I-42m", "property": "band gap", "method": {"name": "HSE06, without phonons or spin–orbit coupling", "program": "dft", "known_error": "In our tests HSE06 left no gap in two magnets that are measured to have one of about 1 eV or more."}, "notes": ["The calculation keeps the crystal's symmetry, so it could miss a gap that needs orbitals or charges to order, or atoms to pair."], "caution": "Some of these results are doubtful; see the notes after them.", "values": {"band_gap_eV": 0.0, "sizes_of_the_largest_moments_within_atomic_spheres_μB": {"Cu": 0.23}}, "structure": {"cell": {"a": 5.24, "c": 10.766}, "sites": [["Cu", "4d", 0, 0.5, 0.25], ["Zn", "2a", 0, 0, 0], ["Al", "2b", 0, 0, 0.5], ["S", "8i", 0.2449, 0.2449, 0.3741]], "relaxed_in": "r²SCAN", "starting_structure": "a calculated one from the Alexandria database"}, "ground_state": {"method": "r²SCAN", "program": "dft", "energy_above_hull_meV_per_atom": 17, "band_gap_eV": 0.0, "magnetic_order": "antiferromagnetic", "kind_of_order_is_decided_in_this_method": false}, "notes_on_the_results": {"notes": ["HSE06's run for the gap ends with other moments than the ground state's: the net moment per formula unit goes from 0.00 to 1.00 μB.", "The remaining notes are on the crystal's structure and ground state.", "The magnetic order is undecided, since the lowest states are too close to rank with confidence. Only some starts reach its moments, and DFT often gives such a metal moments that the real one lacks, so this one's may not be real."]}, "run_times": {"this_property": ["HSE06 single point with band energies (16 atoms, 75 k-points, bands at 10 k-points, spin-polarised): 16 min on 16 vCPUs (AMD EPYC).", "PBEsol+U single point (16 atoms, 8 k-points, spin-polarised): 5 s on 4 vCPUs (AMD EPYC).", "HSE06 single point (16 atoms, 75 k-points, spin-polarised): 7.3 min on 16 vCPUs (AMD EPYC).", "Together these used 6.3 vCPU-hours."]}}